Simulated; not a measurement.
{"formula": "LiGaTe2", "space_group": "I-42d", "property": "the band gap in LAK, TASK, mTASK or HLE17, semilocal stand-ins for a hybrid", "method": {"name": "a meta-GGA made for gaps, starting from the crystal as relaxed in r²SCAN+rVV10", "program": "VASP 6.6.1", "settings": {"functional": "TASK"}, "run_in": "TASK", "in_general": "Each meta-GGA is self-consistent on the ground state's structure and magnetic order, without spin–orbit coupling. Against measured gaps, our mean signed errors for s–p semiconductors and for insulators over 4.5 eV were: TASK +0.1 and −0.5 eV, mTASK +0.4 and +0.5, LAK −0.2 and −2.4, HLE17 −0.3 and −1.7, and r²SCAN −0.6 and −2.5. All were low for oxides with empty d shells, and TASK averaged −0.7 in oxides and fluorides. VASP gives the levels, and our own scripts find the band edges. Any check in GPAW calls Libxc through a wrapper of our own for LAK and HLE17, and makes some of its PAW files afresh."}, "values": {"band_gap_in_TASK_in_eV": 2.62, "excess_of_the_least_direct_gap_over_the_band_gap_in_TASK_in_eV": 0.31}, "structure": {"cell": {"a": 6.335, "c": 11.754}, "sites": [["Li", "4a", 0, 0, 0], ["Ga", "4b", 0, 0, 0.5], ["Te", "8d", 0.2654, 0.25, 0.125]], "relaxed_in": "r²SCAN+rVV10", "starting_structure": "a calculated one from the Materials Project"}, "notes_on_the_results": {"notes": ["Band gap in TASK, by VASP, on the structure that r²SCAN+rVV10 gave: 2.62 eV, indirect, from Γ to a point near k = (0, 0, 0.93). The least direct gap is 2.93 eV, at Γ. Here k is in the reciprocal axes of the conventional cell.", "Band gap in r²SCAN+rVV10 itself, by our DFT code in the ground state: 2.02 eV, indirect, from Γ to the zone-boundary point k = (0, 0, 1)."]}, "run_times": {"this_calculation": ["VASP, TASK ground state and band-edge search (8 atoms, 36 k-points): 1.8 min on 16 vCPUs (AMD EPYC)."]}}